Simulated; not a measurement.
{"series": "Wet etching of Si(NH₂)₂F–NHSiH₃, with 4 further water molecules", "what_changes": "the etchant", "about": "These values are gathered from the members' own records, and the series may have further members that aren't given here. A pair of members is compared in the methods that have both. The methods disagree on it if two put it in opposite orders, each by more than any stated margin, and it's otherwise too close to tell if one is within that margin. Signs are counted likewise. A percentage is null where the mean size is within the margin. Agreement between methods doesn't show that they're right.", "quantities": [{"quantity": "the free-energy barrier at 25 °C, in kJ/mol, as the largest rise from the separate reactants, their complex or an intermediate", "methods_and_checks": ["Each cluster is a free molecule, whose name gives the bond that breaks after a dash, or as atoms 1 and 2 of its SMILES, and one step's rate isn't a film's etch rate. The functionals' values are def2-TZVPD single points by PySCF 2.15.1, in SMD water unless another continuum is named, on B3LYP-D4's structures, which a learned potential proposed, and with B3LYP-D4's vibrations. Any CCSD(T) is Psi4 1.11's DLPNO, with MP2's correction to the basis limit and ωB97M-V's solvation. The separate reactants are the cluster alone, and the etchant with its waters, each at 1 mol/L but for water, which is pure. Every method's barrier is along the path whose top is the lowest found by ωB97M-V, though it may start from a minimum beside that path, and every method's highest free energy is on that same path, which needn't be the lowest by the other methods. These calculations missed their check against measurements. ωB97M-V's barriers are 13 kJ/mol (17%) off on average for molecules in water, and order 49 of 53 clearly different pairs rightly, but its differences are about as far off as the measured ones are large. Against films' etch rates it's 27 kJ/mol (30%) off for Si, Ge and their compounds, and 44 (54%) too low for metals' oxides. It orders only 24 of 35 clear pairs of films rightly, and wrongly makes nitride faster than silica in dilute HF, and Ge slower than Si in H₂O₂.", {"for": ["OH⁻", "H₃O⁺ (hydrolysis)"], "about": "Water's own path also runs in such a bath, so a barrier above water's doesn't mean that this etchant slows the step."}]}, {"quantity": "the path's highest free energy above the separate reactants at 25 °C, in kJ/mol", "methods_and_checks": ["Each cluster is a free molecule, whose name gives the bond that breaks after a dash, or as atoms 1 and 2 of its SMILES, and one step's rate isn't a film's etch rate. The functionals' values are def2-TZVPD single points by PySCF 2.15.1, in SMD water unless another continuum is named, on B3LYP-D4's structures, which a learned potential proposed, and with B3LYP-D4's vibrations. Any CCSD(T) is Psi4 1.11's DLPNO, with MP2's correction to the basis limit and ωB97M-V's solvation. The separate reactants are the cluster alone, and the etchant with its waters, each at 1 mol/L but for water, which is pure. Every method's barrier is along the path whose top is the lowest found by ωB97M-V, though it may start from a minimum beside that path, and every method's highest free energy is on that same path, which needn't be the lowest by the other methods. These calculations missed their check against measurements. ωB97M-V's barriers are 13 kJ/mol (17%) off on average for molecules in water, and order 49 of 53 clearly different pairs rightly, but its differences are about as far off as the measured ones are large. Against films' etch rates it's 27 kJ/mol (30%) off for Si, Ge and their compounds, and 44 (54%) too low for metals' oxides. It orders only 24 of 35 clear pairs of films rightly, and wrongly makes nitride faster than silica in dilute HF, and Ge slower than Si in H₂O₂.", {"for": ["OH⁻", "H₃O⁺ (hydrolysis)"], "about": "Water's own path also runs in such a bath, so a barrier above water's doesn't mean that this etchant slows the step."}], "members": [{"member": "water", "ωB97M-V": 59.3, "PBE0-D3(BJ)": 50.3, "r²SCAN-D4": 39.0, "LC-ωPBE-D3(BJ)": 53.9, "ωB97M-V in C-PCM": 63.2}, {"member": "OH⁻", "ωB97M-V": 58.9, "PBE0-D3(BJ)": 56.0, "r²SCAN-D4": 52.5, "LC-ωPBE-D3(BJ)": 64.1, "ωB97M-V in C-PCM": 59.5}, {"member": "H₃O⁺ (hydrolysis)", "ωB97M-V": 12.9, "PBE0-D3(BJ)": 15.4, "r²SCAN-D4": 13.5, "LC-ωPBE-D3(BJ)": 14.8, "ωB97M-V in C-PCM": 13.1}, {"member": "HF", "ωB97M-V": 19.8, "PBE0-D3(BJ)": 21.4, "r²SCAN-D4": 14.9, "LC-ωPBE-D3(BJ)": 20.4, "ωB97M-V in C-PCM": 31.6}, {"member": "F⁻", "ωB97M-V": 81.4, "PBE0-D3(BJ)": 82.3, "r²SCAN-D4": 75.3, "LC-ωPBE-D3(BJ)": 87.0, "ωB97M-V in C-PCM": 82.9}, {"member": "HF₂⁻", "ωB97M-V": 42.8, "PBE0-D3(BJ)": 43.6, "r²SCAN-D4": 35.9, "LC-ωPBE-D3(BJ)": 48.6, "ωB97M-V in C-PCM": 47.9}, {"member": "H₃PO₄", "ωB97M-V": 7.6, "PBE0-D3(BJ)": 5.1, "r²SCAN-D4": 0.9, "LC-ωPBE-D3(BJ)": 5.6, "ωB97M-V in C-PCM": 18.9}], "agreement": {"margin": 4.0, "all methods": {"on_each_member's_sign": {"agree": 6, "disagree": 0, "too_close_to_tell": 1}, "on_each_pair's_order": {"agree": 17, "disagree": 1, "too_close_to_tell": 3}}, "PBE0-D3(BJ) against ωB97M-V": {"on_each_member's_sign": {"agree": 7, "disagree": 0}, "on_each_pair's_order": {"agree": 20, "disagree": 0, "too_close_to_tell": 1}, "mean_difference": -1.23, "mean_absolute_difference_as_percent_of_the_mean_size": 7.1, "mean_absolute_difference_in_changes_between_members_as_percent_of_their_mean_size": 13.3}, "r²SCAN-D4 against ωB97M-V": {"on_each_member's_sign": {"agree": 6, "disagree": 0, "too_close_to_tell": 1}, "on_each_pair's_order": {"agree": 18, "disagree": 0, "too_close_to_tell": 3}, "mean_difference": -7.24, "mean_absolute_difference_as_percent_of_the_mean_size": 18.4, "mean_absolute_difference_in_changes_between_members_as_percent_of_their_mean_size": 19.0}, "LC-ωPBE-D3(BJ) against ωB97M-V": {"on_each_member's_sign": {"agree": 7, "disagree": 0}, "on_each_pair's_order": {"agree": 20, "disagree": 0, "too_close_to_tell": 1}, "mean_difference": 1.67, "mean_absolute_difference_as_percent_of_the_mean_size": 9.4, "mean_absolute_difference_in_changes_between_members_as_percent_of_their_mean_size": 15.1}, "ωB97M-V in C-PCM against ωB97M-V": {"on_each_member's_sign": {"agree": 7, "disagree": 0}, "on_each_pair's_order": {"agree": 19, "disagree": 1, "too_close_to_tell": 1}, "mean_difference": 4.91, "mean_absolute_difference_as_percent_of_the_mean_size": 12.2, "mean_absolute_difference_in_changes_between_members_as_percent_of_their_mean_size": 16.9}}}, {"quantity": "the free energy of the whole reaction with the neutral reagent, between separate molecules with no explicit water at 25 °C, in kJ/mol", "methods_and_checks": ["Each cluster is a free molecule, whose name gives the bond that breaks after a dash, or as atoms 1 and 2 of its SMILES, and one step's rate isn't a film's etch rate. The functionals' values are def2-TZVPD single points by PySCF 2.15.1, in SMD water unless another continuum is named, on B3LYP-D4's structures, which a learned potential proposed, and with B3LYP-D4's vibrations. Any CCSD(T) is Psi4 1.11's DLPNO, with MP2's correction to the basis limit and ωB97M-V's solvation. The separate reactants are the cluster alone, and the etchant with its waters, each at 1 mol/L but for water, which is pure.", "Against eight measured equilibria, ωB97M-V's net reactions are 28 kJ/mol (109%) too favourable for the four in which HF replaces a borate's OH, and 6 (47%) off on average for the rest.", {"for": ["HF"], "about": "Against the NBS tables (Wagman et al., J. Phys. Chem. Ref. Data 11, Suppl. 2, 1982), ωB97M-V in SMD hydrates a lone HF 14 kJ/mol (43%) too weakly, and a water 4 kJ/mol (16%) too strongly, which by itself makes the side with HF too high."}], "members": [{"member": "water", "ωB97M-V": -39.7, "PBE0-D3(BJ)": -36.4, "r²SCAN-D4": -41.8, "LC-ωPBE-D3(BJ)": -35.8, "CCSD(T)": -38.2, "ωB97M-V in C-PCM": -43.9}, {"member": "HF", "ωB97M-V": -77.1, "PBE0-D3(BJ)": -72.6, "r²SCAN-D4": -81.5, "LC-ωPBE-D3(BJ)": -72.2, "CCSD(T)": -76.4, "ωB97M-V in C-PCM": -78.3}, {"member": "H₃PO₄", "note": "The form of N[Si](N)(F)OP(=O)(O)O that is used has NH₃(Si) and O(P) in place of the named form's NH₂(Si) and OH(P), since none was found that is clearly lower by ωB97M-V.", "ωB97M-V": -40.1, "PBE0-D3(BJ)": -42.3, "r²SCAN-D4": -47.0, "LC-ωPBE-D3(BJ)": -41.7, "CCSD(T)": -40.8, "ωB97M-V in C-PCM": -34.5}], "agreement": {"margin": 4.0, "all methods": {"on_each_member's_sign": {"agree": 3, "disagree": 0}, "on_each_pair's_order": {"agree": 2, "disagree": 1}}, "PBE0-D3(BJ) against ωB97M-V": {"on_each_member's_sign": {"agree": 3, "disagree": 0}, "on_each_pair's_order": {"agree": 2, "disagree": 0, "too_close_to_tell": 1}, "mean_difference": 1.87, "mean_absolute_difference_as_percent_of_the_mean_size": 6.4, "mean_absolute_difference_in_changes_between_members_as_percent_of_their_mean_size": 17.9}, "r²SCAN-D4 against ωB97M-V": {"on_each_member's_sign": {"agree": 3, "disagree": 0}, "on_each_pair's_order": {"agree": 2, "disagree": 0, "too_close_to_tell": 1}, "mean_difference": -4.47, "mean_absolute_difference_as_percent_of_the_mean_size": 8.5, "mean_absolute_difference_in_changes_between_members_as_percent_of_their_mean_size": 12.8}, "LC-ωPBE-D3(BJ) against ωB97M-V": {"on_each_member's_sign": {"agree": 3, "disagree": 0}, "on_each_pair's_order": {"agree": 2, "disagree": 0, "too_close_to_tell": 1}, "mean_difference": 2.4, "mean_absolute_difference_as_percent_of_the_mean_size": 6.6, "mean_absolute_difference_in_changes_between_members_as_percent_of_their_mean_size": 17.4}, "CCSD(T) against ωB97M-V": {"on_each_member's_sign": {"agree": 3, "disagree": 0}, "on_each_pair's_order": {"agree": 2, "disagree": 0, "too_close_to_tell": 1}, "mean_difference": 0.5, "mean_absolute_difference_as_percent_of_the_mean_size": 1.8, "mean_absolute_difference_in_changes_between_members_as_percent_of_their_mean_size": 5.9}, "ωB97M-V in C-PCM against ωB97M-V": {"on_each_member's_sign": {"agree": 3, "disagree": 0}, "on_each_pair's_order": {"agree": 2, "disagree": 0, "too_close_to_tell": 1}, "mean_difference": 0.0667, "mean_absolute_difference_as_percent_of_the_mean_size": 7.0, "mean_absolute_difference_in_changes_between_members_as_percent_of_their_mean_size": 26.2}}}]}